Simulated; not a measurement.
{"formula": "C17H15CdNO6", "space_group": "C2/c", "property": "spin–orbit splittings at the band edges", "method": {"name": "r²SCAN with spin–orbit coupling", "program": "dft", "known_error": "In our tests on 11 semiconductors with no atom heavier than tellurium, r²SCAN's split-off energies were typically 5% under the measured ones (in Carrier and Wei, arXiv:cond-mat/0403409), while its gaps are usually too narrow, and its spin splittings have had only one test against measurement (Sakano et al., arXiv:1205.3005)."}, "notes": ["The bands, and so the gap, were made self-consistent with spin–orbit coupling, with no atom moved.", "The crystal has an inversion, which with time reversal keeps every level twofold, so no band's spins are split.", "Coordinates of k are in the reciprocal axes of the conventional cell.", "The remaining notes are on the crystal's structure and ground state.", "The gap in r²SCAN+rVV10 is typically 20 to 30% too narrow, by our tests."], "values": {"r²SCAN_gap_without_the_coupling_eV": 3.36, "r²SCAN_gap_with_the_coupling_eV": 3.36, "valence_top_at": "Γ", "conduction_bottom_at": "near k = (0.06, 0.06, −0.44)", "valence_spin_splitting_meV": 0, "valence_spin_splitting_coefficient_α_eV_Å": 0, "conduction_spin_splitting_meV": 0, "conduction_spin_splitting_coefficient_α_eV_Å": 0}, "structure": {"cell": {"a": 10.053, "b": 20.693, "c": 7.569, "beta": 107.81}, "sites": [["N", "4e", 0, 0.2457, 0.25], ["H", "4e", 0, 0.8518, 0.25], ["H", "8f", 0.0226, 0.256, 0.5958], ["H", "8f", 0.0243, 0.453, 0.5953], ["H", "8f", 0.1355, 0.4135, 0.9135], ["H", "8f", 0.1364, 0.2963, 0.9134], ["H", "8f", 0.2048, 0.0295, 0.2151], ["H", "8f", 0.2142, 0.2413, 0.3188], ["H", "8f", 0.2253, 0.1223, 0.3326], ["Cd", "4e", 0, 0.3556, 0.25], ["C", "4e", 0, 0.0396, 0.25], ["C", "4e", 0, 0.1105, 0.25], ["C", "4e", 0, 0.9041, 0.25], ["C", "8f", 0.0213, 0.4118, 0.8545], ["C", "8f", 0.0222, 0.2976, 0.8542], ["C", "8f", 0.1146, 0.0051, 0.2326], ["C", "8f", 0.1157, 0.0621, 0.7342], ["C", "8f", 0.12, 0.2124, 0.2893], ["C", "8f", 0.1244, 0.1458, 0.2925], ["C", "8f", 0.2428, 0.0969, 0.7223], ["O", "8f", 0.0298, 0.3545, 0.5799], ["O", "8f", 0.1619, 0.4363, 0.3128], ["O", "8f", 0.2464, 0.3433, 0.2469]], "relaxed_in": "r²SCAN+rVV10", "starting_structure": "a measured one from the Crystallography Open Database"}, "ground_state": {"method": "r²SCAN+rVV10", "program": "dft", "energy_above_hull_meV_per_atom": 193, "magnetic_order": "none"}, "notes_on_the_results": {"notes": ["Without the coupling, neither edge is a threefold level that lies clear of the other bands, so no split-off energy is given."]}, "run_times": {"this_property": ["r²SCAN single point, 2 runs (80 atoms): 12 s (20 k-points) and 19 s (60 k-points) on 16 vCPUs (AMD EPYC).", "r²SCAN single point with band energies, 3 runs (80 atoms, 20 k-points): from 23 s (bands at 34 k-points) to 34 s (bands at 46 k-points) on 16 vCPUs (AMD EPYC), summing to 82 s.", "r²SCAN+SOC single point with band energies (80 atoms, 20 k-points, with a search for the band edges over many further k-points): 44 s on 16 vCPUs (AMD EPYC).", "Together these used 42 vCPU-minutes."]}}